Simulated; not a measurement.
{"material": "amorphous Zn₆₇Ga₂₆In₇ oxide", "nominal_atomic_percent": {"Ga": 12.01, "In": 3.23, "O": 53.81, "Zn": 30.95}, "how_its_cells_were_made": "The learned potential PET-MAD-S 1.6 cooled 6 melts of about 102 atoms (starting temperature 3000 to 3400 K) at 66 to 75 K/ps, with its pressure corrected to DFT's, to 45% of their starting temperature, and then to 300 K in a few ps. VASP, in r²SCAN+rVV10 without spin, then relaxed each glass's atoms and volume at 0 K. Springs kept the hot anions from pairing. So fast a quench leaves more disorder than a real glass has, and the composition may really crystallise or unmix.", "cell": "Number 1 of 6. One cell's values scatter about the glass's.", "atoms_in_the_cell": {"Ga": 13, "In": 3, "O": 56, "Zn": 32}, "structure": {"method": "A learned potential's quench, last relaxed in r²SCAN+rVV10 by our DFT code.", "cubic_cell_side_angstrom": 10.877, "positions_angstrom": {"Ga": [[6.28, 5.02, 8.26], [0.87, 3.82, 0.05], [6.85, 9.1, 1.19], [7.44, 9.18, 6.73], [9.51, 5.53, 8.1], [10.2, 4.06, 2.7], [0.13, 6.87, 10.12], [10.04, 9.49, 8.06], [9.76, 10.45, 10.6], [5.06, 7.85, 9.78], [1.49, 6.58, 7.17], [4.39, 2.07, 4.24], [7.66, 6.38, 6.08]], "In": [[3.72, 2.42, 8.89], [3.03, 9.58, 7.62], [6.66, 3.7, 2.91]], "O": [[2.01, 4.83, 7.32], [3.56, 9.07, 5.4], [5.47, 10.18, 0.6], [1.51, 2.51, 9.72], [6.57, 4.96, 6.38], [8.54, 4.05, 3.57], [7.87, 6.45, 8.03], [8.73, 0.45, 3.28], [2.99, 0.81, 7.82], [1.05, 0.21, 4.45], [3.09, 2.62, 5.35], [6.21, 2.34, 4.6], [0.98, 7.27, 5.51], [7.76, 9.57, 8.48], [8.31, 8.33, 2.07], [10.04, 0.42, 8.9], [1.4, 5.42, 10.11], [0.88, 9.76, 7.26], [8.02, 10.59, 0.29], [9.31, 9.06, 6.44], [10.87, 6.85, 8.21], [8.37, 7.18, 4.57], [9.32, 6.11, 10.23], [7.07, 10.15, 5.18], [6.3, 7.8, 6.27], [0.28, 2.15, 6.86], [2.93, 7.53, 7.76], [3.71, 7.4, 0.09], [5.45, 1.3, 9.51], [10.64, 5.89, 2.89], [10.45, 9.0, 3.61], [0.02, 3.14, 4.12], [2.9, 9.41, 2.19], [3.04, 6.61, 2.95], [6.64, 7.83, 10.7], [7.14, 4.01, 9.51], [8.23, 2.22, 6.38], [4.86, 9.38, 8.76], [9.87, 3.82, 8.74], [10.86, 0.24, 1.01], [4.16, 3.84, 10.44], [3.3, 1.3, 0.74], [5.0, 6.25, 8.77], [10.08, 3.61, 0.87], [1.76, 4.05, 1.64], [5.98, 5.62, 2.66], [9.47, 5.3, 6.2], [2.24, 10.09, 9.95], [4.46, 3.4, 2.92], [10.03, 8.76, 9.8], [3.94, 5.9, 5.42], [4.38, 0.32, 3.76], [7.09, 2.63, 1.2], [0.75, 7.52, 0.87], [4.92, 3.55, 7.6], [5.8, 8.56, 2.82]], "Zn": [[10.69, 0.02, 2.96], [4.21, 0.01, 1.86], [7.16, 6.99, 3.06], [4.2, 7.84, 1.99], [4.32, 5.29, 3.6], [1.06, 0.77, 7.95], [8.73, 4.24, 10.52], [8.03, 1.1, 1.67], [4.09, 10.77, 10.11], [9.39, 3.51, 5.33], [0.83, 3.59, 8.05], [3.44, 3.16, 1.29], [0.28, 9.29, 5.41], [8.18, 7.67, 9.6], [9.41, 2.04, 7.88], [6.62, 10.65, 9.57], [10.16, 7.74, 2.14], [1.25, 2.06, 5.11], [3.38, 5.62, 10.02], [2.63, 10.17, 3.98], [4.64, 7.02, 6.87], [7.76, 1.08, 4.84], [2.15, 8.81, 0.48], [3.53, 4.23, 6.3], [1.56, 0.82, 0.07], [8.51, 9.25, 3.96], [5.99, 2.88, 10.55], [10.25, 6.44, 4.74], [5.33, 9.47, 4.54], [1.55, 5.96, 1.99], [6.43, 3.02, 6.44], [2.76, 7.37, 4.71]]}}, "density": {"method": "The volume that VASP's r²SCAN+rVV10 gave after the learned potential's quench.", "known_error": "It was 4% from the measured density (root mean square) in 45 oxide glasses and dense films.", "g_per_cm3": 5.47}, "thermal_conductivity": {"method": "Calculated by the harmonic theory of Allen and Feldman, in r²SCAN+rVV10 without spin, by our plane-wave PAW DFT code. That relaxed the cell's atoms again at its volume, to 0.003 eV/Å, and found its force constants by perturbation theory, at 500 eV and Γ. They were interpolated to 4×4×4 wavevectors, with the long-ranged forces of the Born charges. A mode's diffusivity sums its couplings to the others by the heat flux, and we gave that sum's delta function a Gaussian's standard deviation of 0.92 meV, which is four spacings of the lower half of the modes. The modes have Bose–Einstein statistics, and the structure is frozen at every temperature. Anharmonicity, the long free paths of sound waves, any electrons' heat and a film's interfaces are left out.", "known_error": "It usually reads low, and it failed its check on films. For about 55 bulk oxide glasses at room temperature, it gave a median 0.8 of the measured value, and 0.65 to 1.1 for eight in ten. About a quarter of those were measured as diffusivities, which we multiplied by our own heat capacities. For 19 oxide and nitride films the median was 0.8 too, but that range was 0.5 to 1.6, and it predicted the changes between one laboratory's films no better than assuming none. In–Zn and In–Ga–Zn oxides read 0.45 to 0.75, and no oxide of Hf or Zr could be checked. Other temperatures are nearly unchecked, and the cold values can be much lower still, as Si₃N₄'s was at 100 K.", "at_300_k_w_per_m_k": 0.766, "along_x_y_and_z_at_300_k_w_per_m_k": [0.798, 0.728, 0.772], "by_temperature_w_per_m_k": {"100 K": 0.463, "150 K": 0.589, "200 K": 0.672, "250 K": 0.728, "300 K": 0.766, "400 K": 0.813, "500 K": 0.838, "600 K": 0.853}}, "dielectric_response": {"method": "Perturbation theory in r²SCAN+rVV10 by our DFT code, on a shifted 2×2×2 mesh, with the ions' part from the harmonic modes at Γ. One soft mode can dominate that part in a cell.", "known_error": "These weren't themselves checked against measurements. In 356 oxide cells both constants were a median 2% above those of a method in VASP, whose static constant erred by about 25% against measured oxides. That one was 1.6 to 1.8 times too high for five of nine films with much La or Zr, and only 0.4 to 0.6 of the four highest measured constants, those of Nb₂O₅, SrTa₂O₆, LaLuO₃ and a bismuth borate.", "electronic_dielectric_constant": 3.98, "static_dielectric_constant": 13.0, "mean_born_charges_e": {"Ga": 2.85, "In": 3.14, "O": -2.03, "Zn": 2.1}}, "run_times": ["r²SCAN+rVV10 relaxation, perturbation theory with a field and Allen–Feldman sums in our DFT code (104 atoms): 744 s on 16 vCPUs (AMD EPYC)."]}